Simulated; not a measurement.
{"formula": "Bi3O4Cl", "space_group": "C2/c", "property": "the gap and the moments in a hybrid functional", "method": {"name": "a hybrid functional, starting from the crystal as relaxed in r²SCAN", "program": "dft", "settings": {"hybrid": "r2SCAN0"}, "run_in": "r²SCAN0", "as_run": ["The DFT code calculated the crystal as relaxed in r²SCAN, with no atom moved, in r²SCAN0, which has 25% exact exchange at every range, with the rest of exchange and correlation from r²SCAN."], "in_general": "Bands and any moments are made self-consistent in the hybrid from the ground state's magnetic order, with atoms held and without spin–orbit coupling. The less a crystal screens, the more exact exchange it needs. In our tests against 125 nonmagnetic solids' measured gaps, HSE06 was mostly nearer where PBE0 gave under 5 eV, which averaged 0.5 too wide. PBE0 was nearer above. Beyond 6.5 eV both fell short. The DFT code gives the levels and the moments, and our own scripts find the band edges among them.", "caveats": ["Spin–orbit coupling, which is left out, may narrow this gap. In our tests on 266 insulators with bismuth, pooled over methods from PBE and r²SCAN to hybrids and G₀W₀, it took 0.45 eV off the gap in the median, and up to 1.7."]}, "notes": ["The DFT code calculated the crystal as relaxed in r²SCAN, with no atom moved, in r²SCAN0, which has 25% exact exchange at every range, with the rest of exchange and correlation from r²SCAN."], "structure": {"cell": {"a": 19.452, "b": 5.692, "c": 5.73, "beta": 105.69}, "sites": [["Bi", "4e", 0, 0.704, 0.25], ["Bi", "8f", 0.1455, 0.2051, 0.4365], ["O", "8f", 0.0648, 0.4312, 0.4829], ["O", "8f", 0.0927, 0.039, 0.1082], ["Cl", "4c", 0.25, 0.25, 0]], "relaxed_in": "r²SCAN", "starting_structure": "a measured one from the Crystallography Open Database"}, "values": {"band_gap_by_r²SCAN0_in_eV": 4.63}, "notes_on_the_results": {"notes": ["Band gap (r²SCAN0): 4.63 eV, indirect, from the zone-boundary point k = (0.5, 0.5, 0) to the zone-boundary point k = (1, 0, 0). The least direct gap is 4.64 eV, at the zone-boundary point k = (1, 0, 0). Spin–orbit coupling, which is left out, may narrow this gap. In our tests on 266 insulators with bismuth, pooled over methods from PBE and r²SCAN to hybrids and G₀W₀, it took 0.45 eV off the gap in the median, and up to 1.7. r²SCAN's own gap is 3.00 eV, and its least direct gap is 3.08 eV. Here k is in the reciprocal axes of the conventional cell."]}, "run_times": {"this_calculation": ["r²SCAN0 single point with band energies (16 atoms, 20 k-points, bands at 5 k-points): 49 s on 16 vCPUs (AMD EPYC)."]}}